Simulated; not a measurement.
{"formula": "BaMgPd", "space_group": "Cmcm", "property": "orbital make-up of the electronic states", "method": {"name": "r²SCAN+rVV10, with Löwdin's projections of the states", "program": "our DFT code", "known_error": "In our tests on 61 crystals, our DFT code and VASP agreed within 0.05 eV on a centre and 1 point on a share nine times in ten, but another choice of orbitals often changes a share by 10 to 60% of itself, and typically moves a centre by 0.1 eV, or by 0.3 for an early metal's d and 0.7 for a metal's p."}, "notes": ["Our DFT code projects the states on free atoms' orbitals, made orthogonal by Löwdin's method, and our own script averages over energy, so counts and shares are approximate.", "A shell's centre is the mean energy of the middle 80% of its filled states, over all its element's atoms, and its marks are the means around their 10% and 90% points. Its count includes its share of the bonds, so a formally empty shell has one too.", "Energies are from the Fermi level, and states are counted down to −12 eV, or −17 for Ba 5p. A shell may have gaps between its marks, so its centre is a mean and needn't be a level. Weight in a distant band can pull a mark far out, and the centre too.", "Densities of states are of both spins, and are converged to about 5%, except beside narrow peaks and in dips. Those at the Fermi level are averaged over about 0.1 eV, so beside a steep edge they take in its tail.", "The empty d shell of Ba is projected on for the shares, and not for the counts.", "The d shell of Ba is wide enough to take in part of the neighbours' states, so its weight at the Fermi level can be too high.", "These states are calculated without spin–orbit coupling, which would split Ba 5p."], "caution": "Some of these results are doubtful; see the notes after them.", "structure": {"cell": {"a": 4.244, "b": 20.037, "c": 4.336}, "sites": [["Ba", "4c", 0, 0.0984, 0.25], ["Mg", "4c", 0, 0.7498, 0.25], ["Pd", "4c", 0, 0.3325, 0.25]], "relaxed_in": "r²SCAN+rVV10", "starting_structure": "a calculated one from the Alexandria database"}, "values": {"filled_shells": {"Ba 5p": {"electrons_per_atom": 6.0, "centre_eV": -14.27, "lower_mark_eV": -14.4, "upper_mark_eV": -14.1}, "Pd 4d": {"electrons_per_atom": 9.7, "centre_eV": -3.07, "lower_mark_eV": -3.6, "upper_mark_eV": -2.7}}, "states_at_the_fermi_level_per_eV_per_atom": 0.59, "mean_states_per_eV_per_atom_in_ranges_from_the_fermi_level": {"−1.5 to 0 eV": 0.44, "−0.3 to 0 eV": 0.49, "0 to 0.3 eV": 0.74, "0 to 1.5 eV": 0.73}, "shares_at_the_fermi_level_percent": {"Ba 5d": 54, "Pd 4d": 6, "the rest": 40}, "states_at_the_fermi_level_per_eV_per_atom_of_its_element": {"Ba 5d": 0.95, "Pd 4d": 0.1}}, "ground_state": {"method": "r²SCAN+rVV10", "program": "our DFT code", "energy_above_hull_meV_per_atom": 51, "magnetic_order": "none"}, "notes_on_the_results": {"notes": ["Within 1.5 eV of the Fermi level the density of states, per eV and atom and averaged over about 0.1 eV, is highest (0.97) at +1.30 eV. Within 1.5 eV of the Fermi level it is lowest (0.100) at the lower end of that range.", "The rest of the states lies in shells that aren't named, such as most elements' outer s, or in no orbital, as between the atoms. At the Fermi level it is so large that the named shells are a poor description. Most metals' empty p shells aren't projected on, so their neighbours' counts and shares take in part of that weight.", "The remaining notes are on the crystal's structure and ground state.", "Another structure of this formula, one from OQMD in space group P4/nmm, lies 48 meV per atom below the crystal."]}, "run_times": {"this_property": ["Our DFT code, r²SCAN+rVV10 single point with density of states, 2 runs (6 atoms, 648 k-points, 3,840-point k-mesh for the density of states): 16 to 39 s each on 16 vCPUs.", "Of these, the runs added for the analysis of the shells (methods run: r²SCAN+rVV10) used 10 vCPU-minutes.", "Of these, the runs added for the analysis of the Fermi level (methods run: r²SCAN+rVV10) used 4.3 vCPU-minutes.", "A calculation may also rest on runs that weren't added for it."]}}